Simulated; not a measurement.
{"formula": "AcHg2F8", "space_group": "I422", "property": "relaxed structure and formation energy", "method": {"name": "r²SCAN", "program": "dft", "known_error": "On oxides and halides in our tests, it missed measured formation enthalpies by 0.07 eV per atom and volumes by 1% on average."}, "notes": ["A learned potential took the relaxation's first steps, and DFT finished it. No distortion of lower symmetry was looked for, except any that an order of spins or orbitals brings, so the crystal may be unstable against one.", "The values with spin–orbit coupling rest on a further run, with no atom moved and the spins started along c. All the others leave it out.", "The hull is built from a list of measured and predicted phases of these elements, in the same method. Most of those were relaxed by a learned potential and then loosely by DFT, which in a few left the potential's cell as it was.", "The states at the Fermi level are averaged over about 0.1 eV.", "The formation energy is relative to solid Hg, fcc Ac and F₂ molecules.", "Our list of phases has no other structure of this formula, so none was compared.", "Actinium has no stable isotope, so this crystal is radioactive.", "Without a U, r²SCAN can turn an insulating oxide or halide with moments into a metal.", "r²SCAN can give a metal moments that are too large, or that the real one lacks, and can choose the wrong order."], "caution": "Some of these results are doubtful; see the notes after them.", "structure": {"cell": {"a": 5.696, "c": 11.82}, "sites": [["Hg", "4d", 0, 0.5, 0.25], ["Ac", "2a", 0, 0, 0], ["F", "16k", 0.1908, 0.2876, 0.868]], "relaxed_in": "r²SCAN", "before_relaxation": {"source": "a calculated one from the Alexandria database", "space_group": "I422", "cell": {"a": 5.862, "c": 11.857}, "sites": [["Hg", "4d", 0, 0.5, 0.25], ["Ac", "2a", 0, 0, 0], ["F", "16k", 0.1824, 0.288, 0.8707]]}}, "values": {"formation_energy_eV_per_atom": -2.456, "energy_above_hull_meV_per_atom": 112, "cohesive_energy_eV_per_atom": 3.5, "band_gap_eV": 0.0, "states_at_fermi_level_per_eV_per_atom": 0.83, "unenhanced_sommerfeld_coefficient_mJ_per_K2_per_mol_of_atoms": 1.95, "density_g_per_cm3": 6.76, "volume_Å3_per_atom": 17.43, "magnetic_order": "ferromagnetic", "kind_of_order_is_decided_in_this_method": false, "net_moment_μB_per_formula_unit": 1.0, "formation_energy_with_spin_orbit_eV_per_atom": -2.455, "band_gap_with_spin_orbit_eV": 0.0, "states_at_fermi_level_with_spin_orbit_per_eV_per_atom": 0.78, "dimensions_of_bonding": 3, "is_polar": false, "nearest_neighbours_Å": {"Hg–F": 2.14, "Ac–F": 2.51}, "neighbours": {"Hg": "8 F (4 at 2.14 and 4 at 2.78 Å) [HgF₄ square, angles 81 to 99°]", "Ac": "8 F at 2.51 Å", "F": "2 Hg at 2.14 and 2.78 Å and 1 Ac at 2.51 Å"}, "lowest_mixture_of_other_formulas": [{"formula": "HgF2", "space_group": "Fm-3m", "share_of_atoms": 0.409, "formation_energy_eV_per_atom": -1.614, "structure_is_from": "the Materials Project"}, {"formula": "AcF3", "space_group": "P6_3cm", "share_of_atoms": 0.364, "formation_energy_eV_per_atom": -4.577, "structure_is_by_analogy": true}, {"formula": "HgF4", "space_group": "P2_1/c", "share_of_atoms": 0.227, "formation_energy_eV_per_atom": -1.067, "structure_is_from": "our own calculations"}], "energy_above_that_mixture_meV_per_atom": 112}, "notes_on_the_results": {"notes": ["Through its 8 F, Hg shares edges with 4 Hg and 4 Ac. Through its 8 F, Ac shares edges with 8 Hg.", "The magnetic order is undecided, since the lowest states are too close to rank with confidence.", "Its Fermi level lies less than 0.1 eV below a gap of about 3.0 eV, with 1 hole between them for every 11 atoms."]}, "run_times": {"relaxation_and_ground_state": ["The learned potential PET-MAD, first guess at the structure, which DFT may not use (11 atoms): 14 s on 4 vCPUs (AMD EPYC).", "r²SCAN single point, 7 runs: from 14 s (11 atoms, 5×5×5 k-mesh, light settings) to 2.3 min (22 atoms, 64 k-points, spin-polarised, light settings) on 4 vCPUs (Intel Xeon), summing to 7.0 min.", "r²SCAN single point, 5 runs (spin-polarised): from 19 s (22 atoms, 64 k-points, light settings) to 51 s (11 atoms, 432 k-points) on 16 vCPUs, summing to 3.0 min.", "r²SCAN relaxation (11 atoms, 200 k-points, spin-polarised, 8 steps): 1.7 min on 16 vCPUs (Intel Xeon).", "r²SCAN single point with band energies, 2 runs (11 atoms, 432 k-points, spin-polarised): 32 s (bands at 3 k-points) and 80 s (bands at 105 k-points) on 16 vCPUs (Intel Xeon).", "r²SCAN single point with density of states (11 atoms, 5×5×5 k-mesh, 10×10×10 k-mesh for the density of states, spin-polarised): 30 s on 16 vCPUs (Intel Xeon).", "r²SCAN+SOC single point with density of states (11 atoms, 5×5×5 k-mesh, 10×10×10 k-mesh for the density of states): 2.5 min on 16 vCPUs (Intel Xeon).", "Together these used 3.1 vCPU-hours."]}}